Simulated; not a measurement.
{"series": "Monolayers of SnS's type, with Si and S above, X and Se below", "what_changes": "the element X", "about": "These values are gathered from the members' own records, and the series may have further members that aren't given here. A pair of members is compared in the methods that have both. The methods disagree on it if two put it in opposite orders, each by more than any stated margin, and it's otherwise too close to tell if one is within that margin. Signs are counted likewise. A percentage is null where the mean size is within the margin. Agreement between methods doesn't show that they're right.", "quantities": [{"quantity": "the size of the polarisation along x, in pC/m", "methods_and_checks": ["Plane-wave PAW DFT in VASP, for free-standing layers with static nuclei, each in its method's own structure. Any values in HSE06 or the RPA are instead single points on the r²SCAN+rVV10 structures. Each layer's type of structure is assumed, and it may never have been made in that form. The layer has two puckered planes, in a rectangular cell of 4 atoms. Its polar shift is the metals' along x (armchair), against the chalcogens that they face across the layer. The barrier is the top of the path over the polar form, with that form's lattice held. A free lattice could instead turn its polar axis by way of the form with the shift along the diagonal, which lies far lower. Polarisations, energies and gaps weren't checked against measurements. r²SCAN+rVV10's polar displacements are 21% off those measured in bulk crystals."], "members": [{"member": "Si₂SSe (Si and S above, Si and Se below)", "note": "In r²SCAN+rVV10, r²SCAN, PBEsol and LDA another form lies lower. In PBEsol and LDA its energies are single points with 20×20 k-points, which is finer than in most cases. Its own record lists a doubt.", "r²SCAN+rVV10": 621.0, "r²SCAN": 622.0, "HSE06": 620.0}, {"member": "SnSiSSe (Si and S above, Sn and Se below)", "note": "In r²SCAN+rVV10, r²SCAN, PBEsol and LDA another form lies lower. Its own record lists a doubt.", "r²SCAN+rVV10": 530.0, "r²SCAN": 540.0, "PBEsol": 477.0, "LDA": 459.0, "HSE06": 529.0}], "agreement": {"margin": 2.0, "all methods": {"on_each_member's_sign": {"agree": 2, "disagree": 0}, "on_each_pair's_order": {"agree": 1, "disagree": 0}}, "r²SCAN against r²SCAN+rVV10": {"on_each_member's_sign": {"agree": 2, "disagree": 0}, "on_each_pair's_order": {"agree": 1, "disagree": 0}, "mean_difference": 5.5, "mean_absolute_difference_as_percent_of_the_mean_size": 1.0, "mean_absolute_difference_in_changes_between_members_as_percent_of_their_mean_size": 9.9}, "HSE06 against r²SCAN+rVV10": {"on_each_member's_sign": {"agree": 2, "disagree": 0}, "on_each_pair's_order": {"agree": 1, "disagree": 0}, "mean_difference": -1.0, "mean_absolute_difference_as_percent_of_the_mean_size": 0.2, "mean_absolute_difference_in_changes_between_members_as_percent_of_their_mean_size": 0.0}}}, {"quantity": "the barrier to uniform reversal with the lattice held, in meV per cell", "methods_and_checks": ["Plane-wave PAW DFT in VASP, for free-standing layers with static nuclei, each in its method's own structure. Any values in HSE06 or the RPA are instead single points on the r²SCAN+rVV10 structures. Each layer's type of structure is assumed, and it may never have been made in that form. The layer has two puckered planes, in a rectangular cell of 4 atoms. Its polar shift is the metals' along x (armchair), against the chalcogens that they face across the layer. The barrier is the top of the path over the polar form, with that form's lattice held. A free lattice could instead turn its polar axis by way of the form with the shift along the diagonal, which lies far lower. Polarisations, energies and gaps weren't checked against measurements. r²SCAN+rVV10's polar displacements are 21% off those measured in bulk crystals."], "members": [{"member": "Si₂SSe (Si and S above, Si and Se below)", "note": "In r²SCAN+rVV10, r²SCAN, PBEsol and LDA another form lies lower. In PBEsol and LDA its energies are single points with 20×20 k-points, which is finer than in most cases. Its own record lists a doubt.", "r²SCAN": 961.85, "PBEsol": 351.44, "LDA": 182.9}, {"member": "SnSiSSe (Si and S above, Sn and Se below)", "note": "In r²SCAN+rVV10, r²SCAN, PBEsol and LDA another form lies lower. Its own record lists a doubt.", "r²SCAN+rVV10": 911.43, "r²SCAN": 1001.85, "PBEsol": 543.18, "LDA": 459.53, "HSE06": 940.33}], "agreement": {"margin": 0.5, "all methods": {"on_each_member's_sign": {"agree": 2, "disagree": 0}, "on_each_pair's_order": {"agree": 1, "disagree": 0}}, "PBEsol against r²SCAN": {"on_each_member's_sign": {"agree": 2, "disagree": 0}, "on_each_pair's_order": {"agree": 1, "disagree": 0}, "mean_difference": -535.0, "mean_absolute_difference_as_percent_of_the_mean_size": 54.4, "mean_absolute_difference_in_changes_between_members_as_percent_of_their_mean_size": 379.4}, "LDA against r²SCAN": {"on_each_member's_sign": {"agree": 2, "disagree": 0}, "on_each_pair's_order": {"agree": 1, "disagree": 0}, "mean_difference": -661.0, "mean_absolute_difference_as_percent_of_the_mean_size": 67.3, "mean_absolute_difference_in_changes_between_members_as_percent_of_their_mean_size": 591.6}}}, {"quantity": "the energy with no polar shift over the polar form's, on that form's lattice, in meV per cell", "methods_and_checks": ["Plane-wave PAW DFT in VASP, for free-standing layers with static nuclei, each in its method's own structure. Any values in HSE06 or the RPA are instead single points on the r²SCAN+rVV10 structures. Each layer's type of structure is assumed, and it may never have been made in that form. The layer has two puckered planes, in a rectangular cell of 4 atoms. Its polar shift is the metals' along x (armchair), against the chalcogens that they face across the layer. The barrier is the top of the path over the polar form, with that form's lattice held. A free lattice could instead turn its polar axis by way of the form with the shift along the diagonal, which lies far lower. Polarisations, energies and gaps weren't checked against measurements. r²SCAN+rVV10's polar displacements are 21% off those measured in bulk crystals."], "members": [{"member": "Si₂SSe (Si and S above, Si and Se below)", "note": "In r²SCAN+rVV10, r²SCAN, PBEsol and LDA another form lies lower. In PBEsol and LDA its energies are single points with 20×20 k-points, which is finer than in most cases. Its own record lists a doubt.", "r²SCAN+rVV10": 1302.41, "r²SCAN": 1421.6, "PBEsol": 410.53, "LDA": 195.23, "HSE06": 1331.33}, {"member": "SnSiSSe (Si and S above, Sn and Se below)", "note": "In r²SCAN+rVV10, r²SCAN, PBEsol and LDA another form lies lower. Its own record lists a doubt.", "r²SCAN+rVV10": 1104.74, "r²SCAN": 1250.43, "PBEsol": 645.6, "LDA": 532.84, "HSE06": 1131.37}], "agreement": {"margin": 0.5, "all methods": {"on_each_member's_sign": {"agree": 2, "disagree": 0}, "on_each_pair's_order": {"agree": 0, "disagree": 1}}, "r²SCAN against r²SCAN+rVV10": {"on_each_member's_sign": {"agree": 2, "disagree": 0}, "on_each_pair's_order": {"agree": 1, "disagree": 0}, "mean_difference": 132.0, "mean_absolute_difference_as_percent_of_the_mean_size": 11.0, "mean_absolute_difference_in_changes_between_members_as_percent_of_their_mean_size": 13.4}, "PBEsol against r²SCAN+rVV10": {"on_each_member's_sign": {"agree": 2, "disagree": 0}, "on_each_pair's_order": {"agree": 0, "disagree": 1}, "mean_difference": -676.0, "mean_absolute_difference_as_percent_of_the_mean_size": 56.1, "mean_absolute_difference_in_changes_between_members_as_percent_of_their_mean_size": 218.9}, "LDA against r²SCAN+rVV10": {"on_each_member's_sign": {"agree": 2, "disagree": 0}, "on_each_pair's_order": {"agree": 0, "disagree": 1}, "mean_difference": -840.0, "mean_absolute_difference_as_percent_of_the_mean_size": 69.8, "mean_absolute_difference_in_changes_between_members_as_percent_of_their_mean_size": 270.8}, "HSE06 against r²SCAN+rVV10": {"on_each_member's_sign": {"agree": 2, "disagree": 0}, "on_each_pair's_order": {"agree": 1, "disagree": 0}, "mean_difference": 27.8, "mean_absolute_difference_as_percent_of_the_mean_size": 2.3, "mean_absolute_difference_in_changes_between_members_as_percent_of_their_mean_size": 1.2}}}, {"quantity": "the polar shift along x, in Å", "methods_and_checks": ["Plane-wave PAW DFT in VASP, for free-standing layers with static nuclei, each in its method's own structure. Any values in HSE06 or the RPA are instead single points on the r²SCAN+rVV10 structures. Each layer's type of structure is assumed, and it may never have been made in that form. The layer has two puckered planes, in a rectangular cell of 4 atoms. Its polar shift is the metals' along x (armchair), against the chalcogens that they face across the layer. The barrier is the top of the path over the polar form, with that form's lattice held. A free lattice could instead turn its polar axis by way of the form with the shift along the diagonal, which lies far lower. Polarisations, energies and gaps weren't checked against measurements. r²SCAN+rVV10's polar displacements are 21% off those measured in bulk crystals."], "members": [{"member": "Si₂SSe (Si and S above, Si and Se below)", "note": "In r²SCAN+rVV10, r²SCAN, PBEsol and LDA another form lies lower. In PBEsol and LDA its energies are single points with 20×20 k-points, which is finer than in most cases. Its own record lists a doubt.", "r²SCAN+rVV10": 0.799, "r²SCAN": 0.841, "PBEsol": 0.522, "LDA": 0.393}, {"member": "SnSiSSe (Si and S above, Sn and Se below)", "note": "In r²SCAN+rVV10, r²SCAN, PBEsol and LDA another form lies lower. Its own record lists a doubt.", "r²SCAN+rVV10": 0.745, "r²SCAN": 0.802, "PBEsol": 0.587, "LDA": 0.536}], "agreement": {"margin": 0.01, "all methods": {"on_each_member's_sign": {"agree": 2, "disagree": 0}, "on_each_pair's_order": {"agree": 0, "disagree": 1}}, "r²SCAN against r²SCAN+rVV10": {"on_each_member's_sign": {"agree": 2, "disagree": 0}, "on_each_pair's_order": {"agree": 1, "disagree": 0}, "mean_difference": 0.0495, "mean_absolute_difference_as_percent_of_the_mean_size": 6.4, "mean_absolute_difference_in_changes_between_members_as_percent_of_their_mean_size": 27.8}, "PBEsol against r²SCAN+rVV10": {"on_each_member's_sign": {"agree": 2, "disagree": 0}, "on_each_pair's_order": {"agree": 0, "disagree": 1}, "mean_difference": -0.218, "mean_absolute_difference_as_percent_of_the_mean_size": 28.2, "mean_absolute_difference_in_changes_between_members_as_percent_of_their_mean_size": 220.4}, "LDA against r²SCAN+rVV10": {"on_each_member's_sign": {"agree": 2, "disagree": 0}, "on_each_pair's_order": {"agree": 0, "disagree": 1}, "mean_difference": -0.307, "mean_absolute_difference_as_percent_of_the_mean_size": 39.8, "mean_absolute_difference_in_changes_between_members_as_percent_of_their_mean_size": 364.8}}}, {"quantity": "the gap, in eV", "methods_and_checks": ["Plane-wave PAW DFT in VASP, for free-standing layers with static nuclei, each in its method's own structure. Any values in HSE06 or the RPA are instead single points on the r²SCAN+rVV10 structures. Each layer's type of structure is assumed, and it may never have been made in that form. The layer has two puckered planes, in a rectangular cell of 4 atoms. Its polar shift is the metals' along x (armchair), against the chalcogens that they face across the layer. The barrier is the top of the path over the polar form, with that form's lattice held. A free lattice could instead turn its polar axis by way of the form with the shift along the diagonal, which lies far lower. Polarisations, energies and gaps weren't checked against measurements. r²SCAN+rVV10's polar displacements are 21% off those measured in bulk crystals."], "members": [{"member": "Si₂SSe (Si and S above, Si and Se below)", "note": "In r²SCAN+rVV10, r²SCAN, PBEsol and LDA another form lies lower. In PBEsol and LDA its energies are single points with 20×20 k-points, which is finer than in most cases. Its own record lists a doubt.", "r²SCAN+rVV10": 1.523, "r²SCAN": 1.534, "PBEsol": 0.519, "PBEsol with spin–orbit coupling": 0.499, "LDA": 0.362, "HSE06": 1.976}, {"member": "SnSiSSe (Si and S above, Sn and Se below)", "note": "In r²SCAN+rVV10, r²SCAN, PBEsol and LDA another form lies lower. Its own record lists a doubt.", "r²SCAN+rVV10": 0.926, "r²SCAN": 0.988, "PBEsol": 0.584, "PBEsol with spin–orbit coupling": 0.572, "LDA": 0.546, "HSE06": 1.254}], "agreement": {"margin": 0.02, "all methods": {"on_each_member's_sign": {"agree": 2, "disagree": 0}, "on_each_pair's_order": {"agree": 0, "disagree": 1}}, "r²SCAN against r²SCAN+rVV10": {"on_each_member's_sign": {"agree": 2, "disagree": 0}, "on_each_pair's_order": {"agree": 1, "disagree": 0}, "mean_difference": 0.0365, "mean_absolute_difference_as_percent_of_the_mean_size": 3.0, "mean_absolute_difference_in_changes_between_members_as_percent_of_their_mean_size": 8.5}, "PBEsol against r²SCAN+rVV10": {"on_each_member's_sign": {"agree": 2, "disagree": 0}, "on_each_pair's_order": {"agree": 0, "disagree": 1}, "mean_difference": -0.673, "mean_absolute_difference_as_percent_of_the_mean_size": 55.0, "mean_absolute_difference_in_changes_between_members_as_percent_of_their_mean_size": 110.9}, "PBEsol with spin–orbit coupling against r²SCAN+rVV10": {"on_each_member's_sign": {"agree": 2, "disagree": 0}, "on_each_pair's_order": {"agree": 0, "disagree": 1}, "mean_difference": -0.689, "mean_absolute_difference_as_percent_of_the_mean_size": 56.3, "mean_absolute_difference_in_changes_between_members_as_percent_of_their_mean_size": 112.2}, "LDA against r²SCAN+rVV10": {"on_each_member's_sign": {"agree": 2, "disagree": 0}, "on_each_pair's_order": {"agree": 0, "disagree": 1}, "mean_difference": -0.77, "mean_absolute_difference_as_percent_of_the_mean_size": 62.9, "mean_absolute_difference_in_changes_between_members_as_percent_of_their_mean_size": 130.8}, "HSE06 against r²SCAN+rVV10": {"on_each_member's_sign": {"agree": 2, "disagree": 0}, "on_each_pair's_order": {"agree": 1, "disagree": 0}, "mean_difference": 0.391, "mean_absolute_difference_as_percent_of_the_mean_size": 31.9, "mean_absolute_difference_in_changes_between_members_as_percent_of_their_mean_size": 20.9}}}]}